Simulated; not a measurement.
{"formula": "YMnRuSi2", "space_group": "I-4m2", "property": "surface energy and work function", "of": {"face": "(0 0 1)", "terminations": ["half a plane of Y, with Si at 1.23 Å beneath it as cut", "half a plane of Y, with Si at 1.23 Å beneath it as cut"]}, "method": {"name": "r²SCAN on a slab", "program": "dft", "known_error": "In our r²SCAN tests on four faces of Fe and Ni, work functions were 0.25 to 1.0 eV too low, and Fe's mean surface energy matched measurement; other magnets' are untested."}, "notes": ["The slab was started in the crystal's magnetic order, and no other was tried at the face.", "The surface stress is rough: in our test on one face of a metal, it went from 0.8 to 1.9 N/m with the mesh and the thickness.", "The moments are sizes, for each element's outermost atoms, however deep those lie. Each is within a sphere whose radius is about 0.4 of its atom's shortest bond, so a change in that bond at the face changes the value by that alone.", "The cut leaves half of one plane on each side, and a face that ends in a whole plane can have very different values.", "The cut breaks 25.3 Y–Si (3.07 Å), 12.6 Y–Mn (3.25 Å), 12.6 Y–Ru (3.25 Å) and 6.3 Si–Si (2.46 Å) bonds per nm², for the two new faces together.", "The slab's two sides end in the same planes, but their atoms may lie differently, so its energy and stress are their means, and any pair of numbers has one for each.", "The slab is bare and stoichiometric. A learned potential (PET-OMat) chose its cut and starting positions, from which r²SCAN relaxed it, with its middle held. A reconstruction may have been missed, and no other thickness was tried.", "The remaining notes are on the crystal's structure and ground state.", "r²SCAN can give a metal moments that are too large, or that the real one lacks, and can choose the wrong order."], "values": {"mean_surface_energy_J_per_m2": 1.97, "work_function_eV": [2.87, 2.95], "mean_tensile_surface_stress_averaged_over_directions_N_per_m": 0.5, "outer_atoms_move_out_from_slab_middle_A": [{"Y": -0.29}, {"Y": -0.36}], "moment_within_spheres_of_topmost_atoms_μB": [{"Mn": 3.13}, {"Mn": 3.03}], "their_moment_within_spheres_in_the_crystal_μB": [{"Mn": 2.99}, {"Mn": 2.99}]}, "structure": {"cell": {"a": 3.979, "c": 10.292}, "sites": [["Y", "2a", 0, 0, 0], ["Mn", "2c", 0, 0.5, 0.25], ["Ru", "2d", 0, 0.5, 0.75], ["Si", "4e", 0, 0, 0.3806]], "relaxed_in": "r²SCAN", "starting_structure": "a calculated one from the Open Quantum Materials Database", "slab": {"atoms": 20, "thickness_A": 10.3, "surface_cell": {"a": 3.98, "b": 7.96, "gamma": 90.0}}}, "ground_state": {"method": "r²SCAN", "program": "dft", "energy_above_hull_meV_per_atom": 0, "magnetic_order": "ferromagnetic"}, "notes_on_the_results": {"notes": ["Another cut of this face gives 1.88 J/m², as the mean of its two sides.", "Another cut of this face gives 2.0 J/m²."]}, "run_times": {"this_property": ["The learned potential PET-OMat, first guess at the structure, which DFT may not use (5 atoms): 11 s on 4 vCPUs (AMD EPYC).", "The learned potential PET-OMat, screening and relaxations of candidate slabs, 3 runs (at most 96 atoms): from 38 s (1 face) to 3.0 min (13 faces) on 16 vCPUs (AMD EPYC), summing to 4.5 min.", "r²SCAN relaxation in a fixed cell, 7 runs (spin-polarised, cell with vacuum): from 26 s (10 atoms, 100 k-points, 4 steps) to 6.8 min (40 atoms, 25 k-points, 6 steps) on 16 vCPUs, summing to 15 min.", "r²SCAN single point, 12 runs (spin-polarised): from 40 s (10 atoms, 196 k-points, cell with vacuum) to 6.5 min (40 atoms, 49 k-points, cell with vacuum) on 16 vCPUs, summing to 23 min.", "r²SCAN single point, 2 runs (5 atoms, spin-polarised): 1.8 min (2,548 k-points) and 4.1 min (2,450 k-points) on 4 vCPUs (Intel Xeon).", "Together these used 12 vCPU-hours.", "These runs were for 7 cuts of its faces together."]}}